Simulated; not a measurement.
{"formula": "ScPdPt6", "space_group": "P4/mmm", "property": "Bader charges", "method": {"name": "r²SCAN, with Bader's analysis of the density", "program": "our DFT code", "known_error": "In our tests on over 100 crystals, our DFT code's and VASP's mean charges of an element differed by 0.01 e in the median, and by about 0.3 e at most, in perchlorates, where our DFT code's match a calculation with all the electrons."}, "notes": ["Sites are numbered by element in the order of the structure's list, and are given only where an element's atoms differ by 0.05 e or more.", "A Bader charge is not an oxidation state: in a salt it's usually smaller, and in an alloy it also counts how the atoms share the space.", "Our own script averages the atoms' charges, and gives any maximum of the density on a bond between two like atoms of a non-metal or metalloid to those atoms.", "Electrons between the atoms, as in an electride, count as an atom's unless the density has a maximum there.", "The values leave out spin–orbit coupling."], "values": {"mean_charges_e": {"Sc": 1.72, "Pd": 0.15, "Pt": -0.31}, "charges_of_unlike_sites_e": {"Pt1": -0.49, "Pt2": -0.12, "Pt3": -0.32}, "mean_basin_volumes_Å3": {"Sc": 8.9, "Pd": 13.8, "Pt": 16.8}}, "structure": {"cell": {"a": 3.932, "c": 8.009}, "sites": [["Sc", "1a", 0, 0, 0], ["Pd", "1b", 0, 0, 0.5], ["Pt", "1c", 0.5, 0.5, 0], ["Pt", "1d", 0.5, 0.5, 0.5], ["Pt", "4i", 0, 0.5, 0.2493]], "relaxed_in": "r²SCAN", "starting_structure": "a calculated one from the Alexandria database"}, "ground_state": {"method": "r²SCAN", "program": "our DFT code", "energy_above_hull_meV_per_atom": 5, "magnetic_order": "none"}, "run_times": {"this_property": ["Our DFT code, r²SCAN single point with Bader charges (8 atoms, 726 k-points): 21 s on 4 vCPUs (AMD EPYC)."]}}